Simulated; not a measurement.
{"formula": "Ag6Zn6Bi", "space_group": "Immm", "property": "optical response and colour of a metal", "method": {"name": "r²SCAN", "program": "dft", "known_error": "In our tests on 21 metals, its reflectance near 633 nm missed the measured one by 4 percentage points in the median, but by 19 to 28 in copper, TiN and AuAl₂, and in an earlier test by 38 in VN."}, "notes": ["The spectrum is that of independent particles, without local fields or spin–orbit coupling. The free electrons' damping isn't calculated, but taken as 0.1 eV. The transitions between bands are smeared by 0.1 eV, and their lifetimes, which would smooth peaks and dips, are left out.", "A reflectance is a flat surface's at normal incidence, and the colour is that of its mirror reflection in daylight. They and ε are means over polarisations. The film is free-standing and has that mean ε, and the sunlight is AM1.5G. The sphere is far smaller than the wavelength, and a value for a range is a mean over photon energy.", "r²SCAN puts the filled d bands of Ag too high, so any transitions from them begin too low, in a true metal by some tenths of an eV.", "The lowest plasmon is taken as the first energy at which ε₁ rises through zero with an ε₂ under 2, or under 5 if that zero is sharp. The strongest peak of energy loss can lie far higher. Over 8 eV ε₁ often grazes zero, so the plasmon can be many eV wide, and another zero could have counted. Its energy hasn't been tested against measurement."], "values": {"unscreened_plasma_energy_of_free_electrons_eV": 4.5, "least_unscreened_plasma_energy_over_polarisations_eV": 3.93, "polarisation_of_plasmon_and_onset": "along b", "lowest_plasmon_eV": 9.99, "interband_onset_eV": null, "reflectance_percent": {"450 nm": 73, "550 nm": 72, "633 nm": 73, "650 nm": 73}, "permittivity_at_633_nm": {"ε1": -19, "ε2": 39}, "interband_ε2": {"0.5 eV": 54, "0.75 eV": 52, "1 eV": 40, "1.25 eV": 53, "1.5 eV": 51, "2 eV": 37, "3 eV": 14, "5 eV": 3.3}, "plasmonic_quality_−ε1/ε2_at_633_nm": 0.48, "colour_CIELAB": {"L*": 88, "a*": 1, "b*": -1, "C*": 1}, "sunlight_absorbed_by_an_opaque_piece_percent": 30, "daylight_through_a_10_nm_film_percent": 12, "width_of_hyperbolic_range_eV": 0.0, "absorption_of_a_small_sphere_in_water_um2_per_um3": {"400 to 700 nm": 8.6, "700 to 1350 nm": 2.7}, "mean_interband_ε2_from_800_to_2500_nm": 49}, "structure": {"cell": {"a": 5.188, "b": 9.029, "c": 9.337}, "sites": [["Ag", "4g", 0, 0.3483, 0], ["Ag", "4h", 0, 0.3008, 0.5], ["Ag", "4i", 0, 0, 0.3509], ["Zn", "4j", 0.5, 0, 0.2361], ["Zn", "8k", 0.25, 0.25, 0.25], ["Bi", "2a", 0, 0, 0]], "relaxed_in": "r²SCAN", "starting_structure": "a calculated one from the Alexandria database"}, "ground_state": {"method": "r²SCAN", "program": "dft", "energy_above_hull_meV_per_atom": 31, "magnetic_order": "none"}, "notes_on_the_results": {"notes": ["The free electrons' plasma energy is 4.50 eV (3.9 along a, 4.8 along b and 4.7 along c). The plasmon is given for light polarised along b, where the crystal conducts best. That polarisation's ε₁ first rises through zero at 0.90 eV, but with an ε₂ of 36 that is too damped to count as a plasmon. The lowest zero that is sharp, or has little loss, is the plasmon at 9.99 eV.", "Up to 8 eV, the mean ε₂ of the transitions between bands has a local peak of 56 at 1.6 eV. For light polarised along b, the ε₂ of the transitions between bands is already over 1 at 0.3 eV, the lowest energy that is looked at, so no onset is given. A clear window, in which it stays under 1 just above the plasmon, is looked for only where the plasmon lies under 5 eV.", "At 633 nm, depending on the polarisation, it reflects 74% along a, 76% along b and 69% along c, a contrast of 7 points.", "The absorption of a small sphere of it in water has no strong, clear peak between 0.5 and 5 eV, but rises to 160 μm² per μm³ by 5 eV. The sphere's plasmon needs ε₁ near −3.5 and a small ε₂.", "From 0.52 eV to 0.98 eV, ε₁ is negative for one polarisation and positive for another, and that is the widest of several such stretches. But to count as hyperbolic it has to be larger in size than ε₂ in both, and no such range is 0.05 eV wide. Within that stretch it comes nearest at 0.68 eV, where ε is 20 + 61i along a, −20 + 55i along b and −6.0 + 54i along c."]}, "run_times": {"this_property": ["r²SCAN single point with independent-particle optics (13 atoms, 320 k-points, 80-point k-mesh for the optics, 167 bands, k·p interpolation between the k-points): 2.4 min on 4 vCPUs (Intel Xeon)."]}}